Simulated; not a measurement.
{"formula": "CaLaZnIn", "space_group": "F-43m", "property": "relaxed structure and formation energy", "method": {"name": "r²SCAN", "program": "dft", "known_error": "On alloys and other crystals with few anions or none in our tests, it missed measured formation enthalpies by 0.05 eV per atom and volumes by 1.5% on average. Its competing phases and elements may have used any of our builds. Put on one zero, their energies agreed within 0.13 meV per atom in nine of ten, but about one magnetic run in fifty ended in another state."}, "notes": ["A learned potential took the relaxation's first steps, and DFT finished it. No distortion of lower symmetry was looked for, except any that an order of spins or orbitals brings, so the crystal may be unstable against one.", "The hull is built from a list of measured and predicted phases of these elements, in the same method. Most of those were relaxed by a learned potential and then loosely by DFT, which in a few left the potential's cell as it was.", "The states at the Fermi level are averaged over about 0.1 eV.", "Our list of phases has no other structure of this formula, so none was compared."], "values": {"formation_energy_eV_per_atom": -0.484, "energy_above_hull_meV_per_atom": 30, "cohesive_energy_eV_per_atom": 2.96, "band_gap_eV": 0.0, "states_at_fermi_level_per_eV_per_atom": 0.37, "unenhanced_sommerfeld_coefficient_mJ_per_K2_per_mol_of_atoms": 0.87, "density_g_per_cm3": 5.34, "volume_Å3_per_atom": 27.93, "magnetic_order": "none", "dimensions_of_bonding": 3, "is_polar": false, "nearest_neighbours_Å": {"Ca–In": 3.31, "Ca–Zn": 3.31, "La–Zn": 3.31}, "neighbours": {"Ca": "4 Zn at 3.31 Å, 4 In at 3.31 Å and 6 La at 3.82 Å", "La": "4 Zn at 3.31 Å, 4 In at 3.31 Å and 6 Ca at 3.82 Å", "Zn": "4 Ca at 3.31 Å and 4 La at 3.31 Å", "In": "4 Ca at 3.31 Å and 4 La at 3.31 Å"}, "shortest_distances_of_other_pairs_Å": {"Zn–In": 3.82}, "lowest_mixture_of_other_formulas": [{"formula": "CaLaIn", "space_group": "P6_3/mmc", "share_of_atoms": 0.5, "formation_energy_eV_per_atom": -0.569, "structure_is_from": "OQMD"}, {"formula": "CaZn2", "space_group": "Imma", "share_of_atoms": 0.25, "formation_energy_eV_per_atom": -0.318, "structure_is_from": "the Materials Project"}, {"formula": "LaZnIn", "space_group": "P6_3mc", "share_of_atoms": 0.25, "formation_energy_eV_per_atom": -0.6, "structure_is_from": "our own calculations"}], "energy_above_that_mixture_meV_per_atom": 30}, "structure": {"cell": {"a": 7.646}, "sites": [["Ca", "4a", 0, 0, 0], ["La", "4b", 0.5, 0.5, 0.5], ["Zn", "4c", 0.25, 0.25, 0.25], ["In", "4d", 0.75, 0.75, 0.75]], "relaxed_in": "r²SCAN", "before_relaxation": {"source": "a calculated one from the Alexandria database", "space_group": "F-43m", "cell": {"a": 7.669}, "sites": [["Ca", "4a", 0, 0, 0], ["La", "4b", 0.5, 0.5, 0.5], ["Zn", "4c", 0.25, 0.25, 0.25], ["In", "4d", 0.75, 0.75, 0.75]]}}, "notes_on_the_results": {"notes": ["The formation energy is relative to fcc Ca, double hcp La, hcp Zn and tetragonal In.", "No lower state came from starting with parallel or opposed spins."]}, "run_times": {"relaxation_and_ground_state": ["The learned potential PET-MAD, first guess at the structure, which DFT may not use (4 atoms): 14 s on 4 vCPUs (AMD EPYC).", "r²SCAN single point, 9 runs: from 5 s (4 atoms, 7×7×7 k-mesh, light settings) to 19 s (8 atoms, 256 k-points, spin-polarised, light settings) on 4 vCPUs (AMD EPYC), summing to 92 s.", "r²SCAN relaxation, 2 runs (4 atoms): 9 s (7×7×7 k-mesh, 4 steps) and 15 s (12×12×12 k-mesh, 2 steps) on 4 vCPUs (AMD EPYC).", "r²SCAN single point with band energies (4 atoms, 432 k-points, bands at 72 k-points): 9 s on 4 vCPUs (AMD EPYC).", "Together these used 9.3 vCPU-minutes."]}}